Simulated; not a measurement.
{"formula": "ZnGeAs2", "space_group": "I-42d", "property": "sound speeds, the Debye temperature, and rough estimates of the thermal conductivity", "method": {"name": "Christoffel's equation for sound, starting from the crystal as relaxed in vdW-DF3-opt2", "program": "VASP 6.6.1", "run_in": "vdW-DF3-opt2", "by_quantity": ["Debye temperature, longitudinal speed of sound, transverse speed of sound: vdW-DF3-opt2, from the elastic constants"], "in_general": "The elastic constants, from strained cells in the ground state's own method, give the speeds and the Debye temperature. Cahill's model gives the conductivity of a glass, and Slack's formula a rough one for the crystal, with no scattering calculated and the anharmonicity guessed from Poisson's ratio. In our test on 51 measured crystals, with r²SCAN's elastic constants, Slack's was typically off by a factor of 2.6, either way. The ground state's own program gives the stresses. Our own scripts fit the elastic constants to them, and apply the published formulas."}, "structure": {"cell": {"a": 5.704, "c": 11.276}, "sites": [["Zn", "4a", 0, 0, 0], ["Ge", "4b", 0, 0, 0.5], ["As", "8d", 0.2492, 0.25, 0.125]], "relaxed_in": "vdW-DF3-opt2", "starting_structure": "a measured one from the Crystallography Open Database"}, "values": {"longitudinal_sound_speed_of_a_polycrystal_in_km/s": 4.66, "shear_sound_speed_of_a_polycrystal_in_km/s": 2.7, "Debye_mean_of_the_sound_speeds_in_km/s": 2.97, "highest_sound_speed_in_any_direction_in_km/s": 4.96, "lowest_sound_speed_in_any_direction_in_km/s": 2.21, "acoustic_impedance_of_a_polycrystal_in_MRayl": 24.3, "Debye_temperature_from_the_elastic_constants_in_K": 311, "least_lattice_thermal_conductivity_at_300_K_by_Cahill's_model_in_W/(m_K)": 0.65, "lattice_thermal_conductivity_at_300_K_by_Slack's_formula_in_W/(m_K)": null}, "notes_on_the_results": {"notes": ["Sound, from the elastic constants by VASP's vdW-DF3-opt2: in a polycrystal 4.66 km/s lengthwise and 2.70 in shear, from a bulk modulus of 62.5 GPa, a shear modulus of 37.9 GPa and a density of 5.21 g/cm³. Its acoustic impedance is 24.3 MRayl.", "The three waves' speeds in km/s are 4.31, 3.09 and 3.06 along a; 4.30, 3.09 and 3.09 along c. Over all directions they range from 2.21 to 4.96.", "Debye temperature: 311 K, from a mean speed of 2.97 km/s, which is over the single crystal's directions and weights the slowest waves most.", "Cahill's model gives 0.65 W/(m K) at 300 K for the conductivity that its lattice would have as a glass, which is roughly the least that it could have.", "In vdW-DF3-opt2 it is a metal, whose electrons carry and scatter heat, so Slack's estimate is left out."]}, "run_times": {"this_calculation": ["The learned potential PET-OMat, finite-difference Hessian to precondition DFT's relaxation, 4 runs (8 atoms): 8 to 10 s each on 4 vCPUs (Intel Xeon), summing to 37 s.", "VASP, vdW-DF3-opt2 relaxation in a fixed cell for the elastic constants, 4 runs (8 atoms, 12×12×12 k-mesh, 3 steps): 12 to 47 min each on 16 vCPUs (AMD EPYC), summing to 1.8 h.", "Together these used 29 vCPU-hours."]}}